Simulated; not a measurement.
{"formula": "K2AgSb3O9", "space_group": "Pn-3", "property": "point defect", "of": {"defect": "K vacancy"}, "method": {"name": "HSE06 supercell at one k-point, with the atoms held where r²SCAN left them after a search in PBEsol, and corrected for its size", "program": "VASP 6.6.1, with our DFT code for the band gap and the permittivities, and pydefect 0.10.1 for the correction", "known_error": "This sort of defect wasn't checked systematically, but donors' levels deeper than 0.1 eV were 0.3 eV from measured ones on average, and anion vacancies' 0.5 eV; it binds localised holes less deeply than our study in r²SCAN, by up to 2 eV in the widest gaps."}, "notes": ["Charges from +1 to −1 were calculated, in a supercell of 60 atoms whose images lie 9.5 Å apart. There, at one mean-value k-point, away from Γ, VASP relaxed nine defect structures with PBEsol, and then, with r²SCAN, the best at each charge that the defect held. A relaxation stops, often at its first step in the second functional, once it is predicted to gain under 4 meV more in the first or 8 meV in the second, and that gain is counted. One that runs out of steps may have up to 50 meV left. The size correction (after Kumagai and Oba) uses a static permittivity of 9.4.", "The remaining notes are on the crystal's structure and ground state.", "r²SCAN puts Cu's and Ag's filled d levels too high, so such a compound's gap is typically 0.8 to 1.5 eV too narrow, and can close.", "With spin–orbit coupling a gap in r²SCAN is usually too narrow, so it needn't be nearer the real one than the gap without."], "caution": "Some of these results are doubtful; see the notes after them.", "structure": {"origin_choice": 2, "cell": {"a": 9.528}, "sites": [["K", "8e", 0.3976, 0.3976, 0.3976], ["Ag", "4b", 0, 0, 0], ["Sb", "12g", 0.0912, 0.75, 0.25], ["O", "12f", 0.612, 0.25, 0.25], ["O", "24h", 0.0393, 0.0897, 0.7506]], "relaxed_in": "r²SCAN", "starting_structure": "a guess, made by putting other elements into another crystal's structure, and relaxing or resizing it with learned potentials"}, "values": {"host_band_gap_eV": 2.92, "stable_charges": [0, -1], "further_charges_may_be_stable": true, "transition_levels": [{"charges": "0/-1", "above_valence_band_eV": null, "below_conduction_band_eV": null}]}, "ground_state": {"method": "r²SCAN", "program": "our DFT code", "energy_above_hull_meV_per_atom": 0, "magnetic_order": "none"}, "notes_on_the_results": {"notes": ["VASP then ran HSE06 on two of the defect's structures and on the perfect cell, with the atoms held. Those are the states that were stable in r²SCAN or might become so, and the hybrid hasn't tested any other charge. The valence-band top is the perfect cell's highest level, moved by r²SCAN's step from its k-point to the true top, and the gap of 2.9 eV is HSE06's by our DFT code. These values leave out spin–orbit coupling, which narrows the ground state's gap by 0.10 eV.", "As the Fermi level rises through the gap, the defect's charge goes from 0 to −1. (0/−1) isn't settled: at a charge of 0, the study in r²SCAN, with self-interaction taken out, traps its hole, and the hybrid binds it less than that study does, and by under 0.6 eV if at all, on a structure from that study. It isn't known whether the defect can turn positive.", "Counting from the valence-band top, the study from r²SCAN's energies, in the same gap, has (0/−1) at 1.26 eV. That study's energy at a charge of 0 isn't plain r²SCAN's, whose self-interaction tends to spread a carrier. The trapped hole's energy is taken from its orbital, as calculated in the same structure without that carrier.", "At a charge of −1, its 6 nearest O (at first 2.68 to 2.85 Å away) move by under 0.05 Å on average.", "With self-interaction taken out, the study in r²SCAN traps a hole 1.26 eV from the valence-band top, at a charge of 0. Methods can differ by half an eV or more on such a carrier, even on one structure.", "These further numbers aren't settled. A state at a charge of 0 isn't counted, since a carrier is bound less than in r²SCAN with its self-interaction taken out. If it is counted, then by HSE06's own states, at 0 and −1, (0/−1) lies 0.53 eV above the valence-band top.", "No starting structure put a second hole into the first one's distortion, so a state with two may lie lower than any here, which would deepen its level or add one.", "HSE06 often makes so wide a gap too narrow, by a few tenths of an eV or, in the widest, by over 2 eV, so levels may lie further from one edge or both than is given, and one just inside the true gap may be missed.", "The remaining notes are on the crystal's structure and ground state.", "The ground state's band edges weren't searched for again with spin–orbit coupling, so its gap with that may be too wide."]}, "run_times": {"this_property": ["Our DFT code, r²SCAN single point (60 atoms, 3×3×3 k-mesh): 11 s on 16 vCPUs (Intel Xeon).", "Our DFT code, HSE06 single point (60 atoms, 2×2×2 k-mesh): 3.0 min on 32 vCPUs (Intel Xeon).", "Our DFT code, r²SCAN single point with band energies (60 atoms, 3×3×3 k-mesh, bands at 4 k-points): 13 s on 16 vCPUs (Intel Xeon).", "Our DFT code, r²SCAN DFPT Γ-point phonons, permittivity and Born charges with their ground state (60 atoms, 3×3×3 k-mesh, further k-points of its own for the field's response): 6.6 min on 16 vCPUs (Intel Xeon).", "pydefect, finite-size charge corrections, 15 runs: 2 to 4 s each on 4 vCPUs, summing to 49 s.", "Its runs, timed or not, include those on the perfect crystal, and the semilocal search for the defect's structures."]}}